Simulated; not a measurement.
{"title": "Diffusion of K through IrAl, by Ir vacancies", "series": ["Guests in IrAl, on the Ir site", "K in intermetallic compounds, on a host atom's site"], "method": "Plane-wave PAW DFT in our DFT code, in a neutral periodic cell of the ideal crystal, of fixed size, at 0 K, with no zero-point energy or spin–orbit coupling. The learned potential PET-OMat-S 1.0 proposed starting structures, and gives none of the values. r²SCAN relaxed them with quicker settings: a 2×2×2 k-mesh, a smearing of 0.2 eV, coarser grids, larger cores for a host's late metals, and plane waves that fade out around 390 eV. r²SCAN's energies are single points at those structures, on a 5×5×5 mesh (interpolated from a coarser one) with that cutoff at 570 eV and a search for lower electronic and magnetic states, and are extrapolated from a smearing of 0.1 eV to none. PBEsol, RPBE and optB86b-vdW gave single points on the coarse mesh, with spin only where r²SCAN has moments and with those structures stretched to each one's own lattice, and take r²SCAN's correction for the mesh.", "search": "The potential found 7 forms and tried 33 paths between them. r²SCAN then made 8 relaxations, screened the saddles that could matter by single points, and made 2 climbing-image elastic bands, from bent starts. No saddle's vibrations were calculated. The search allows one vacancy, within 5.4 Å of the guest, and at most one host atom on a wrong site, so it leaves out clusters of vacancies. This is diffusion through the perfect lattice, while in a real film grain boundaries are often much faster.", "definitions": "The migration barrier is the highest saddle of the lowest path found on which the guest can travel without end, over the defect's lowest form. The pair has to travel as a whole, so the vacancy must also get round the guest, or leave it and come back. A binding energy is positive where the two attract. The activation energies are the highest saddle over the lone guest on its site, with and without the cost of making the vacancy, and hold at low temperature while few guests are paired. But where a vacancy costs less than the binding energy, most guests on these sites are paired in equilibrium, so the one with equilibrium vacancies counts from the pair, and equals the migration barrier. Clusters aren't allowed for. A guest that prefers another sort of site has to pay that difference too. A removed host atom joins its own pure element (face-centred cubic Ir; face-centred cubic Al), so energies for different sites aren't for one equilibrium. A relaxation volume is by how much the defect would swell a free crystal, and directions are on the conventional cell's three axes.", "known_errors": "Against measurements, the main method's activation energies with equilibrium vacancies, taken at a pure element's chemical potential or midway between the two and not at these records' narrower limits, were 51% off on average (2.25 eV, and at worst 101% too high, for Mo in MoSi₂) for 10 cases in TiC, ZrC, NbC, NiAl, MoSi₂, TiSi₂, CoSi₂ and TiN, and 9 were too high. That misses our mark for the values. The other functionals erred alike. The cell's size and the search's limits explain a part. The rest, which wasn't tested, is probably that real samples are off stoichiometry, and diffuse by clusters of defects or along boundaries. So diffusion in a real film may be many decades faster. The barrier wasn't checked apart from the other terms. In tests, a final mesh 1.6 times as dense moved 9 barriers by 0.01 eV on average (0.4% of their size, and 0.03 eV at most), and 21 vacancies' formation energies by 0.03 eV on average (1.4% of their size, and 0.13 eV at most). Cells of twice the size moved 14 barriers by 0.09 eV on average (3.0% of their size, and 0.39 eV at most), and 12 vacancies' formation energies by 0.07 eV on average (2.3% of their size, and 0.29 eV at most). VASP in our DFT code's place moved 7 barriers by 0.01 eV on average (0.3% of their size, and 0.02 eV at most), and 4 vacancies' formation energies by 0.01 eV on average (0.3% of their size, and 0.02 eV at most). The search can miss a lower path or form. Of 53 routes that a test searched again, twice as hard and with other potentials, 4 ended with a saddle or a resting form over 0.1 eV lower, and 2 with one that much higher, by up to 23% of the barrier. Binding energies are less sure in proportion. The denser mesh moved 7 of them by 0.03 eV on average (9% of their size, and 0.06 eV at most), and the larger cells moved 10 by 0.04 eV (10%, and 0.14 eV at most).", "doubts": ["Some of these results are doubtful; see the notes after them."], "host": {"name": "IrAl", "structure": "CsCl type", "space_group": "Pm-3m (221)", "r²SCAN lattice constants, Å": [2.994, 2.994, 2.994], "r²SCAN bulk modulus, GPa": 250, "supercell": "108 sites, at least 12.7 Å from their images", "formation energy, eV per atom": {"r²SCAN": -1.04, "PBEsol": -0.93, "RPBE": -0.92, "optB86b-vdW": -0.93}, "r²SCAN mean Bader charges, e": {"Ir": -2.33, "Al": 2.33}}, "values": {"migration barrier, eV": {"r²SCAN": 4.74, "PBEsol": 4.6, "RPBE": 4.19, "optB86b-vdW": 4.35}, "vacancy's formation energy, eV": {"against pure Ir": {"r²SCAN": 0.61, "PBEsol": 0.62, "RPBE": 0.56, "optB86b-vdW": 0.57}}, "binding energy of the lowest pair, eV": {"r²SCAN": 0.07, "PBEsol": 0.09, "RPBE": 0.09, "optB86b-vdW": 0.09}, "activation energy at a fixed concentration of vacancies, eV": {"r²SCAN": 4.66, "PBEsol": 4.51, "RPBE": 4.11, "optB86b-vdW": 4.26}, "r²SCAN binding energy of a pair 5.19 Å apart, eV": 0.07, "the path's highest hop that moves the guest": {"in which": "the guest moves 1.69 Å", "its top over the lowest pair, eV": {"r²SCAN": 0.85, "PBEsol": 1.01, "RPBE": 0.87, "optB86b-vdW": 1.0}}, "directions": "That barrier is for travel in all three dimensions.", "agreement": "r²SCAN, PBEsol, RPBE and optB86b-vdW put the migration barrier from 4.19 to 4.74 eV, a spread of 12% of r²SCAN's value."}, "rates": {"about": "Each is log₁₀ of a rate in s⁻¹, as ν exp(−E/kT) with that functional's energy. ν is 3.6 THz, the frequency in a sine-shaped well of the limiting hop's r²SCAN height, length and mass. That leaves out the entropy and the number of equivalent hops, which can add two or more decades, and an error of 0.1 eV is 0.75 decades at 400 °C.", "one pair's passages over the highest saddle": {"100 °C": {"r²SCAN": -51.4, "PBEsol": -49.6, "RPBE": -44.1, "optB86b-vdW": -46.2}, "400 °C": {"r²SCAN": -22.9, "PBEsol": -21.9, "RPBE": -18.8, "optB86b-vdW": -20.0}, "800 °C": {"r²SCAN": -9.7, "PBEsol": -9.1, "RPBE": -7.1, "optB86b-vdW": -7.9}}}, "the lowest form, in r²SCAN": {"form": "The guest is on a site of Ir, 0.15 Å from its centre. Empty site: Ir (5.0 Å from the guest).", "guest's nearest atoms' distances, Å": {"Al": [2.66, 2.66, 2.66, 2.73, 2.73, 2.73, 2.79, 2.85], "Ir": [2.96, 2.97, 2.97, 3.11, 3.11, 3.12]}, "guest's Bader charge, e": 0.42, "guest's Bader volume, Å³": 12.4, "guest's moment, μB": 0.0, "relaxation volume, Å³": 6.4, "atoms around the guest (x y z from it, Å)": "Al 1.66 1.48 1.47; Al -1.48 -1.66 1.47; Al -1.47 1.47 -1.66; Al 1.63 -1.63 1.45; Al -1.45 -1.63 -1.63; Al 1.63 1.45 -1.64; Al 1.61 -1.61 -1.61; Al -1.65 1.65 1.64; Ir 0.10 -0.10 2.96; Ir 0.11 2.96 -0.11; Ir -2.96 -0.10 -0.11; Ir 3.11 -0.09 -0.09; Ir 0.09 -3.11 -0.09; Ir 0.09 -0.09 -3.11"}, "the highest saddle, in r²SCAN": {"on a hop in which": "an atom of Ir moves 3.03 Å", "that atom's nearest atoms' distances, Å": {"Al": [2.26, 2.28, 2.4, 2.41]}, "guest's nearest atoms' distances, Å": {"Al": [2.61, 2.62, 2.64, 2.68, 2.82, 2.84, 2.86, 2.87], "Ir": [2.99, 3.03, 3.05, 3.05, 3.13, 3.38]}, "guest's Bader charge, e": 0.43, "guest's Bader volume, Å³": 12.9, "guest's moment, μB": 0.0, "relaxation volume, Å³": 15.1, "atoms around the guest (x y z from it, Å)": "Al -1.65 -1.63 1.19; Al -1.63 1.68 1.17; Al 1.62 1.87 0.93; Al 1.68 -1.67 1.25; Al 1.51 -1.48 -1.88; Al -1.51 -1.47 -1.90; Al -1.51 1.52 -1.90; Al 1.50 1.53 -1.90; Ir 1.46 0.32 2.59; Ir -0.01 -3.01 -0.38; Ir -3.02 0.03 -0.39; Ir 3.03 0.03 -0.39; Ir -0.03 3.10 -0.43; Ir 0.00 0.03 -3.38"}, "path": {"about": "Energies here are r²SCAN's with the quicker settings, over form A, which is the lowest with the final ones. These hops can be repeated without end, and each round advances the guest by 1.73 Å along [1 -1 -1] on average.", "forms": {"A": {"energy, eV": 0.0, "form": "The guest is on a site of Ir, 0.15 Å from its centre. Empty site: Ir (5.0 Å from the guest)."}, "B": {"energy, eV": 0.06, "form": "The guest is on a site of Ir, 0.04 Å from its centre. Empty site: Ir (4.2 Å from the guest)."}, "C": {"energy, eV": 0.58, "form": "The guest is on a site of Ir, 0.65 Å from its centre. Empty site: Ir (2.3 Å from the guest)."}}, "hops": [{"from": "B", "to": "C", "in which": "an atom of Ir moves 3.03 Å", "top, eV": 4.73}, {"from": "C", "to": "C", "in which": "the guest moves 1.69 Å", "top, eV": 0.83}, {"from": "C", "to": "B", "in which": "an atom of Ir moves 3.03 Å", "top, eV": 4.73}]}, "notes_on_the_results": {"doubts": ["In r²SCAN this ideal crystal would gain by forming vacancies at any chemical potentials, so a real one probably differs from it, and nothing is given for an equilibrium.", "A host atom's hop limits the path, and atoms can take wrong sites well under its top. Cycles with two host atoms on wrong sites weren't tried, so the barrier is an upper bound."]}, "run_times": ["r²SCAN relaxation of the perfect supercell, in our DFT code (108 atoms): 48 s on 16 vCPUs (AMD EPYC).", "r²SCAN single points at the full cutoff, on the fine mesh with a search for lower electronic states, and on the coarse mesh, in our DFT code, 7 runs (107 to 108 atoms): 33 to 44 s each on one H100.", "single points in PBEsol, RPBE, optB86b-vdW, in our DFT code, 4 runs (107 to 108 atoms): 11 to 23 s each on one H100.", "relaxations of a reference crystal or molecule in each functional, in our DFT code, 8 runs (1 to 2 atoms): 6 to 20 s each on 8 vCPUs (AMD EPYC, Intel Xeon 6975P-C).", "a search for forms and paths with the learned potential PET-OMat-S 1.0, which only proposes structures (107 atoms): 262 s on 8 vCPUs (Intel Xeon).", "a stretch of the search for the lowest path, which is many r²SCAN relaxations and elastic bands, in our DFT code (107 atoms): 51 s on one H100.", "a search for single sites' forms with the learned potential PET-OMat-S 1.0, which only proposes structures, 2 runs (107 to 108 atoms): 32 to 259 s each on 4 vCPUs (Intel Xeon).", "r²SCAN relaxations of one site, in our DFT code, 2 runs (107 to 108 atoms): 35 to 43 s each on 8 vCPUs (AMD EPYC, AMD EPYC 9755)."]}